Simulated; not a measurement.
{"formula": "Bi2Cu2O2TeSe", "space_group": "P4mm", "property": "elastic stiffness", "method": {"name": "r²SCAN, from the stresses under strains of about 1% with the atoms relaxed, at 0 K", "program": "dft", "known_error": "In our tests of r²SCAN on semiconductors and insulators without moments, the bulk modulus was typically 6% from the measured one (167 crystals), and the shear modulus 4%, mostly too high (57)."}, "notes": ["The constants are the independent ones, in Voigt's notation, with x along a and y in the plane of a and b.", "The first three moduli are a polycrystal's, as Hill's means of Reuss's and Voigt's bounds, and they give the sound speeds and the Debye temperature. The hydrostatic bulk modulus is a single crystal's, in the limit of zero pressure. The minimum conductivity is Cahill's estimate of what vibrations alone would carry in the same solid fully disordered, at high temperature, and isn't the crystal's.", "An elastically stable crystal can still have unstable vibrations.", "The values leave out spin–orbit coupling.", "The remaining notes are on the crystal's structure and ground state.", "r²SCAN puts Cu's and Ag's filled d levels too high, so such a compound's gap is typically 0.6 to 1.1 eV too narrow, and can close.", "With spin–orbit coupling a gap in r²SCAN is usually too narrow, so it needn't be nearer the real one than the gap without."], "values": {"bulk_modulus_GPa": 79.8, "shear_modulus_GPa": 28.8, "young_modulus_GPa": 77.0, "poisson_ratio": 0.34, "elastically_stable": true, "elastic_constants_GPa": {"C11": 147, "C12": 55.5, "C13": 55.9, "C33": 101, "C44": 19.1, "C66": 39.3}, "density_g_per_cm3": 8.82, "hydrostatic_bulk_modulus_GPa": 78.5, "bulk_modulus_bounds_GPa": [78.5, 81.1], "shear_modulus_bounds_GPa": [26.8, 30.7], "universal_anisotropy_index": 0.76, "bulk_over_shear_modulus": 2.77, "young_moduli_along_x_y_z_GPa": [111, 111, 70.1], "linear_compressibilities_along_x_y_z_per_TPa": [3.17, 3.17, 6.4], "longitudinal_sound_speed_km_per_s": 3.66, "transverse_sound_speed_km_per_s": 1.81, "mean_sound_speed_km_per_s": 2.03, "debye_temperature_K": 228, "minimum_lattice_thermal_conductivity_W_per_m_K": 0.58}, "structure": {"cell": {"a": 3.973, "c": 9.343}, "sites": [["Bi", "1a", 0, 0, 0], ["Bi", "1b", 0.5, 0.5, 0.2642], ["Cu", "2c", 0.5, 0, 0.6536], ["O", "2c", 0.5, 0, 0.1286], ["Te", "1a", 0, 0, 0.4628], ["Se", "1b", 0.5, 0.5, 0.8128]], "relaxed_in": "r²SCAN", "starting_structure": "a calculated one from the Open Quantum Materials Database"}, "ground_state": {"method": "r²SCAN", "program": "dft", "energy_above_hull_meV_per_atom": 24, "magnetic_order": "none"}, "run_times": {"this_property": ["r²SCAN relaxation in a fixed cell for the elastic constants, 5 runs (8 atoms, 2,312 k-points): from 40 s (1 step) to 8.5 min (8 steps) on 16 vCPUs (AMD EPYC), summing to 26 min.", "r²SCAN single point for the elastic constants (8 atoms, 2,312 k-points): 31 s on 16 vCPUs (AMD EPYC).", "Together these used 7.1 vCPU-hours."]}}